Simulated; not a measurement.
{"formula": "KIrZnH6", "space_group": "P312", "property": "refractive index and optical absorption", "method": {"name": "r²SCAN by independent particles, moved to HSE06's gap, without excitons, local fields, phonons or spin–orbit coupling", "program": "dft", "known_error": "In our tests on 54 crystals with direct gaps over 1.2 eV, it missed the refractive index measured below the gap by 3% on average, while Abbe numbers were about a quarter too high, and absorption near the edge was often only half the measured."}, "notes": ["If p, d or f levels of Ir form a band edge, spin–orbit coupling mixes them, which can brighten a weak or forbidden transition, though not one that parity forbids, and can shrink the spread between polarisations.", "If this gap lies between the filled and the empty d levels of Ir, excitations within that shell can absorb light far below it.", "The onsets share the error of HSE06's gap. In our tests on nine compounds of Pd, Pt or Ir without moments, none an oxide, fluoride or chloride, HSE06 missed the measured gap by 0.3 eV on average, either way.", "Coordinates of k are in the reciprocal axes of the conventional cell.", "The remaining notes are on the crystal's structure and ground state.", "The gap in r²SCAN is typically 20 to 30% too narrow, by our tests.", "With spin–orbit coupling a gap in r²SCAN is usually too narrow, so it needn't be nearer the real one than the gap without."], "caution": "Some of these results are doubtful; see the notes after them.", "values": {"refractive_index_at_long_wavelengths": 1.92, "electronic_permittivity": 3.69, "refractive_index_at_589_nm": 1.97, "refractive_index_at_589_nm_by_polarisation": {"across c": 2.03, "along c": 1.84}, "birefringence_at_long_wavelengths": 0.166, "birefringence_at_589_nm": 0.19, "abbe_number": 28, "onset_of_direct_absorption_at_1_per_μm_eV": 4.54, "onset_above_band_gap_eV": 0.76, "onset_of_direct_absorption_at_10_per_μm_eV": 5.07, "direct_absorption_at_589_nm_per_μm": 0, "efficiency_of_an_ideal_solar_cell_0.5_μm_thick_by_direct_absorption_percent": 0.0}, "structure": {"cell": {"a": 4.606, "c": 5.842}, "sites": [["K", "1a", 0, 0, 0], ["Ir", "1d", "1/3", "2/3", 0.5], ["Zn", "1f", "2/3", "1/3", 0.5], ["H", "6l", 0.0491, 0.3747, 0.3291]], "relaxed_in": "r²SCAN", "starting_structure": "a calculated one from the Alexandria database"}, "ground_state": {"method": "r²SCAN", "program": "dft", "energy_above_hull_meV_per_atom": 0, "magnetic_order": "none"}, "notes_on_the_results": {"notes": ["Every transition is moved up by 1.04 eV, which makes the least direct gap 4.53 eV, as in HSE06. The band gap in HSE06 is 3.78 eV, and without phonons nothing is absorbed between the two.", "The transition across r²SCAN's least direct gap, at a point near k = (0.33, 0.33, 0.43), is weak: its Kane energy 2|p|²/m is 0.50 eV, as a mean over polarisations (0.75 across c and 0.00 along c). The first transition at that point whose mean Kane energy is 1 eV or more lies 0.77 eV higher.", "Some polarisation reaches 1 per μm at 4.53 eV, and at 4.93 eV all of them do, a spread of 0.40 eV. By axis, it is first reached at 4.53 eV across c and 4.93 eV along c.", "Up to 12 eV, the mean ε₂, smoothed by 0.1 eV, has peaks of 3.1 at 5.9 eV, 4.7 at 6.7 eV, 6.4 at 7.8 eV and 4.0 at 9.9 eV.", "Spin–orbit coupling, which is left out, narrows the least direct gap by 0.46 eV, and may move the onsets by as much."]}, "run_times": {"this_property": ["HSE06 single point with band energies (9 atoms, 4×4×4 k-mesh, bands at 2 k-points): 10 s on 16 vCPUs (AMD EPYC).", "r²SCAN single point with independent-particle optics (9 atoms, 180 k-points, 52 bands, k·p interpolation between the k-points): 22 s on 4 vCPUs (AMD EPYC).", "r²SCAN single point with independent-particle optics (9 atoms, 180 k-points, 1 k-point for the optics, 20 empty bands): 8 s on 4 vCPUs (AMD EPYC).", "Together these used 4.7 vCPU-minutes."]}}